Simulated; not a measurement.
{"formula": "MgP2", "space_group": "Pna2_1", "property": "spontaneous polarisation and its reversal", "method": {"name": "r²SCAN, by the Berry phase along a path from a relaxed non-polar structure, at 0 K", "program": "The DFT code, with our own scripts for that structure, the path, the branch and the barrier", "known_error": "In our tests on 22 ferroelectric phases, the polarisation at 0 K was typically 28% from the one measured at finite temperature and usually too high, by half or more in all five with barriers under 5 meV per atom. At worst it was 6.6 times the measured one in SrBi₂Ta₂O₉ and 3.5 times in Sn₂P₂S₆, or 1.9 and 2.3 times other published values, which we took up only after seeing those misses. No measurement tests the barrier or the field."}, "notes": ["The polarisation is the change from the reference, a non-polar structure halfway to the reversed crystal, on the one branch that the Berry phase follows over 7 points of a path from there to the crystal, which are interpolated and not relaxed. It is the charge that this route carries, and one that moves other atoms, or turns whole molecules, can give another size or the opposite sign.", "The reference was relaxed with its symmetry held, and is given with its own axes, origin and order of sites.", "The reference is the top of the path. Another route could be easier.", "The ideal field comes from the path's steepest slope of the energy against the polarisation, with the whole crystal turning over at once. Real crystals switch at far lower fields, by moving the walls between domains, if they don't break down first.", "Of six far references that were found, DFT was given only the two that a learned potential, PET-OMat, chose after relaxing each itself. No value here is the potential's.", "Beside a near reference, a far one is taken for the top of the polar well only where a firm path with a low barrier leads to it.", "The remaining notes are on the crystal's structure and ground state.", "The gap in r²SCAN is typically 20 to 30% too narrow, by our tests."], "caution": "Some of these results are doubtful; see the notes after them.", "structure": {"cell": {"a": 9.845, "b": 5.373, "c": 5.243}, "sites": [["Mg", "4a", 0.1481, 0.1017, 0], ["P", "4a", 0.0047, 0.7274, 0.1435], ["P", "4a", 0.122, 0.4465, 0.3429]], "relaxed_in": "r²SCAN", "starting_structure": "a calculated one from the Alexandria database"}, "values": {"spontaneous_polarisation_μC_per_cm2": 30.3, "switching_barrier_upper_bound_meV_per_atom": 182, "polar_well_depth_upper_bound_meV_per_atom": 182, "ideal_switching_field_upper_bound_MV_per_cm": 67.5, "its_components_along_the_axes_μC_per_cm2": {"c": 30.3}, "quanta_between_branches_μC_per_cm2": {"c": 30.3}, "shifts_along_the_polarisation_Å": {"Mg": 0.69, "P1": 0.13, "P2": -0.13}, "reference_band_gap_eV": 0.78, "reference_energy_above_the_crystal_meV_per_atom": 182, "reference_structure": {"space_group": "Pnna", "cell": {"a": 10.598, "b": 5.248, "c": 5.225}, "sites": [["Mg", "4d", 0.1006, 0.25, 0.25], ["P", "4c", 0.25, 0, 0.5221], ["P", "4d", 0.866, 0.25, 0.25]]}}, "ground_state": {"method": "r²SCAN", "program": "dft", "energy_above_hull_meV_per_atom": 63, "magnetic_order": "none"}, "notes_on_the_results": {"notes": ["The shifts of the crystal's sites run from the reference to the crystal, and are measured from the mean of the P atoms. The largest shift in any direction is 0.88 Å, of Mg.", "The path has a gap at every point that was calculated.", "The search went on to far references, which take a large shear, or a shift of over 1.2 Å for some atom or 0.56 Å as a root mean square. Their paths' values are printed only for comparison, since a real crystal may well not switch by so long a route.", "A far one, in space group I4_122, lies 2.6 meV per atom above the crystal. It gives no firm polarisation, since on the way to it the gap closes, or falls under 0.15 eV, in r²SCAN (whose gaps are usually too narrow). Followed across the little gap that is left, its path gives a polarisation of 0.0 μC/cm² and a barrier of at most 1223 meV per atom, which are too unsure to be given as values.", "A far one, in space group Pnma, lies 206 meV per atom above the crystal. It gives no polarisation, since it has no gap, or one under 0.15 eV, in r²SCAN (whose gaps are usually too narrow)."]}, "run_times": {"this_property": ["r²SCAN relaxation, 4 runs (12 atoms): from 11 s (36 k-points, 7 steps) to 25 s (45 k-points, 17 steps) on 4 vCPUs (AMD EPYC), summing to 63 s.", "r²SCAN relaxation, 2 runs (12 atoms): 7 s (64 k-points, 5 steps) and 11 s (150 k-points, 6 steps) on 16 vCPUs (AMD EPYC).", "r²SCAN single point, 3 runs: from 7 s (6 atoms, 320 k-points) to 13 s (12 atoms, 160 k-points) on 4 vCPUs (AMD EPYC), summing to 30 s.", "r²SCAN single point (12 atoms, 392 k-points): 9 s on 16 vCPUs (AMD EPYC).", "r²SCAN single point with band energies (12 atoms, 72 k-points, bands at 103 k-points): 11 s on 16 vCPUs (AMD EPYC).", "r²SCAN single point with band energies, 4 runs: from 4 s (6 atoms, 81 k-points, bands at 10 k-points) to 8 s (12 atoms, 72 k-points, bands at 7 k-points) on 4 vCPUs (AMD EPYC), summing to 27 s.", "r²SCAN single point with Berry-phase polarisation, 16 runs (12 atoms): from 21 s (320 k-points) to 43 s (288 k-points) on 16 vCPUs (AMD EPYC), summing to 8.3 min.", "r²SCAN single point with Berry-phase polarisation, 2 runs (12 atoms, 288 k-points): 44 to 64 s each on 4 vCPUs (AMD EPYC).", "The learned potential PET-OMat, screening of polarisation-switching paths (12 atoms, 6 paths): 22 s on 4 vCPUs (AMD EPYC).", "Together these used 2.7 vCPU-hours."]}}